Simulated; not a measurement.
{"material": "amorphous SiO₂/largely crystalline HfO₂ with an oxide layer of 50% P and 50% Y", "family": "dipole layers between amorphous silica and largely crystalline hafnia", "design": {"dopant": "P", "codopant": "Y", "share": 50}, "added_cations_1e14_per_cm2": {"P": 3.63, "Y": 3.63}, "method": "Learned potentials made this structure. NEP89 quenched the two films, and PET-MAD relaxed them, and then, with every mass set to 25 u, melted the middle of the stack at 5000 K, held it at 3200 K for 4.5 ps, cooled it to 1400 K in 9 ps and then to 100 K, and relaxed it. r²SCAN at 500 eV (PAW, Γ point, dipole correction) then relaxed it for up to 12 steps, towards 0.12 eV/Å. Atoms tagged 0 stayed where the potentials put them, and those tagged 2 moved as one body. A threshold shift is the vacuum step of a blank, which is the same stack with a layer of HfO₂, less this stack's. In trials with P alone, no chain of bonds joined the silica to the hafnia in 3 of 16 cells. The shift of such a cell is that of two separate faces with the oxide between them, and not of a bonded gate stack.", "check_against_measurements": "This method missed its check: for six elements, differences between mean shifts were 0.32 V off, where 0.25 was allowed and predicting no change gives 0.44. That supports a large change's direction, and not its size. The other quantities are unchecked. No measured shift was compared for P. Measured with Y alone, in other stacks: −0.14 V for 0.1 nm of its oxide, and −0.22 V for 0.7 nm (Zheng et al., IEEE Transactions on Electron Devices, 2022).", "limits": "There is no silicon channel, gate metal or fixed charge, and the layer was put at the interface by hand. The potentials have no explicit long-range electrostatics. PET-MAD's energies favour large dipoles more than r²SCAN's do, so it probably exaggerates differences between layers. The slab's free faces can set its gap.", "note": "This is one small glass. Its step scatters by about 0.8 V from glass to glass, so only the mean of many is a prediction. A state's shares are as the DFT code divides it among the atoms, and another division would give other shares.", "caution": "Some of these results are doubtful; see the notes after them.", "zero_of_the_shifts": "The blank only adds HfO₂ to HfO₂, which should shift nothing, yet its vacuum step lies 0.26 ± 0.05 V from that of the stack with no layer, for an unknown cause. So the zero of these shifts is unsure by about that much, and those from the blank were mostly more negative than the measured ones.", "threshold_shift_of_all_cells_V": {"mean": -0.352, "standard_error": 0.103, "cells": 126, "mean_from_the_stack_with_no_layer": -0.091}, "r2SCAN": {"vacuum_step_hafnia_less_silica_eV": -1.177, "slab_gap_eV": 3.107, "highest_filled_state_shares": {"O": 0.94, "Si": 0.01, "Hf": 0.02, "Y": 0.03, "P": 0.0}, "lowest_empty_state_shares": {"O": 0.43, "Si": 0.0, "Hf": 0.57, "Y": 0.0, "P": 0.0}, "threshold_shift_V": 0.723, "largest_force_left_eV_per_angstrom": 0.077, "dopants": {"P": {"effective_coordination_number": 3.9, "oxygen_bond_angstrom": 1.542, "share_of_its_oxygens_on_Si": 0.06, "share_of_its_oxygens_on_Hf": 0.5}, "Y": {"effective_coordination_number": 4.79, "oxygen_bond_angstrom": 2.232, "share_of_its_oxygens_on_Si": 0.29, "share_of_its_oxygens_on_Hf": 0.38}}, "Si_O_Si_bridges": 43, "oxygens_on_one_Si": 10, "O_O_bonds": 0}, "structure_from_the_learned_potentials": {"cell_angstrom": [10.5, 10.5, 30.0], "elements": "O O Si Si Si O O O Si O O Si O O Si O Si O Si Si O O O O O Si O Si O O O O Si O Si Si O O Si O O O O Si O O O O O O Si O O Si O O O O O O Si O Si O Si Si O O O Si Si O O O O O O O Hf O O Hf O Hf O Hf Hf O Hf O Hf Hf O O Hf O O O Hf O O O O O O Hf O O Hf O O Hf O O Hf O Hf O Hf O Hf Hf Hf O Hf O Hf O O O Hf O O O O O O O O O Hf O O Hf O O Y O O P O O O O O P O O O P O O Y Y O Y P O", "tags": "111000111001100110111010000111100000001000100111101011110011111010111000221111211121221112211211222122211221112111112111122122111212121122111112111111111111111111111111", "positions_angstrom": [[5.308, 9.405, 10.793], [9.646, 0.794, 10.762], [0.616, 6.456, 11.102], [5.177, 0.056, 6.912], [10.236, 8.836, 7.297], [8.065, 0.122, 8.611], [2.222, 4.021, 14.21], [1.502, 10.24, 10.257], [5.217, 2.109, 14.292], [1.141, 4.42, 7.691], [4.697, 5.555, 5.731], [0.908, 4.265, 13.274], [6.405, 2.388, 13.25], [2.021, 5.082, 5.326], [1.091, 3.98, 6.125], [0.744, 7.979, 11.635], [4.538, 7.995, 10.802], [6.965, 6.523, 6.874], [9.124, 10.096, 9.763], [4.852, 5.355, 9.436], [1.152, 6.25, 9.577], [5.476, 10.496, 8.475], [7.929, 6.883, 9.202], [4.266, 1.364, 6.512], [8.49, 2.088, 6.882], [3.159, 6.142, 5.857], [2.283, 10.496, 5.541], [5.187, 0.356, 10.015], [1.259, 5.357, 12.108], [1.216, 2.311, 10.185], [4.95, 6.976, 9.57], [9.384, 10.019, 6.502], [2.674, 8.983, 6.055], [4.204, 9.258, 6.632], [2.622, 1.268, 6.525], [8.585, 3.684, 6.538], [8.774, 4.814, 7.718], [2.877, 6.382, 7.444], [2.177, 1.075, 9.698], [6.706, 0.15, 6.305], [2.934, 7.616, 5.173], [1.292, 8.655, 6.886], [9.058, 3.275, 10.726], [8.154, 0.487, 7.033], [1.854, 2.555, 5.946], [8.504, 8.948, 10.74], [3.316, 4.828, 9.41], [3.887, 1.404, 13.687], [5.658, 4.911, 10.905], [9.471, 7.399, 7.105], [3.124, 3.671, 15.542], [7.084, 4.106, 5.947], [7.191, 6.969, 11.732], [10.298, 2.323, 11.023], [6.29, 1.373, 10.487], [4.715, 7.079, 12.168], [10.009, 3.853, 5.692], [5.543, 4.683, 8.095], [2.993, 8.29, 10.719], [9.516, 6.319, 11.109], [8.345, 7.343, 10.687], [4.635, 3.482, 14.999], [1.818, 9.167, 11.41], [2.164, 1.002, 8.084], [5.957, 6.068, 12.158], [2.068, 5.464, 8.507], [0.295, 2.877, 12.555], [3.724, 1.09, 10.184], [2.606, 2.206, 16.122], [8.352, 6.4, 7.737], [6.032, 5.204, 6.621], [10.206, 9.215, 8.878], [9.357, 3.247, 23.183], [1.851, 10.107, 22.564], [9.982, 1.818, 21.282], [5.809, 1.216, 15.517], [2.12, 6.813, 19.007], [9.811, 5.584, 17.368], [3.294, 8.508, 23.012], [7.586, 6.827, 19.163], [7.564, 4.49, 21.225], [3.525, 8.531, 19.332], [9.936, 8.591, 24.827], [5.894, 3.503, 22.042], [1.882, 1.512, 24.489], [3.063, 1.471, 22.826], [2.307, 0.465, 14.417], [5.015, 5.492, 22.04], [6.305, 0.318, 17.138], [4.111, 3.289, 22.978], [8.668, 1.328, 22.978], [0.665, 0.074, 20.602], [10.418, 8.379, 20.316], [6.792, 4.664, 23.723], [5.876, 10.09, 21.865], [4.817, 6.532, 19.088], [9.748, 6.941, 22.941], [7.194, 7.654, 24.754], [5.919, 6.528, 23.802], [3.217, 2.921, 18.868], [9.862, 10.082, 22.687], [1.487, 3.463, 22.689], [1.963, 8.559, 24.642], [7.358, 1.878, 21.487], [8.465, 0.374, 16.416], [0.608, 6.834, 24.402], [1.705, 6.723, 22.704], [2.127, 1.605, 21.087], [6.388, 5.974, 20.505], [4.939, 1.608, 21.412], [1.874, 4.938, 24.712], [4.919, 2.034, 19.471], [6.807, 1.692, 18.65], [1.617, 7.655, 16.073], [8.556, 1.944, 19.745], [6.739, 9.285, 18.427], [8.702, 5.151, 22.943], [0.511, 1.201, 14.63], [1.012, 3.348, 20.63], [9.367, 8.916, 14.889], [8.457, 8.707, 19.441], [3.005, 5.084, 23.003], [0.494, 3.296, 24.383], [2.817, 8.008, 21.12], [8.364, 8.45, 23.349], [9.878, 1.331, 24.67], [2.299, 1.244, 17.884], [10.358, 5.069, 21.193], [3.086, 4.755, 16.772], [7.361, 10.244, 23.346], [1.014, 6.715, 20.741], [9.898, 5.122, 24.723], [4.387, 0.752, 17.963], [5.378, 8.299, 22.565], [7.379, 6.755, 22.278], [4.808, 9.715, 20.224], [3.924, 6.674, 24.064], [4.29, 10.432, 23.25], [10.403, 3.178, 16.82], [9.254, 0.116, 19.473], [3.204, 5.129, 18.731], [5.434, 3.944, 20.019], [7.593, 9.081, 21.169], [0.67, 10.181, 24.276], [1.026, 4.397, 18.746], [8.931, 8.414, 17.234], [7.023, 3.029, 11.367], [2.516, 4.882, 20.816], [3.355, 9.107, 14.864], [6.958, 5.271, 15.028], [5.86, 5.607, 16.037], [10.273, 4.783, 14.308], [2.11, 10.006, 19.228], [9.2, 3.668, 18.944], [6.942, 9.094, 15.871], [8.501, 9.354, 16.034], [6.321, 5.278, 13.518], [7.93, 6.462, 15.145], [3.794, 8.377, 17.23], [10.22, 4.232, 17.894], [0.725, 1.716, 19.101], [1.994, 9.974, 12.753], [9.468, 2.509, 14.998], [6.411, 7.338, 17.263], [7.64, 3.941, 15.207], [10.103, 6.773, 15.524], [2.69, 8.719, 16.168], [2.017, 10.124, 16.541]]}, "structure_after_r2SCAN": {"cell_angstrom": [10.5, 10.5, 30.0], "elements": "O O Si Si Si O O O Si O O Si O O Si O Si O Si Si O O O O O Si O Si O O O O Si O Si Si O O Si O O O O Si O O O O O O Si O O Si O O O O O O Si O Si O Si Si O O O Si Si O O O O O O O Hf O O Hf O Hf O Hf Hf O Hf O Hf Hf O O Hf O O O Hf O O O O O O Hf O O Hf O O Hf O O Hf O Hf O Hf O Hf Hf Hf O Hf O Hf O O O Hf O O O O O O O O O Hf O O Hf O O Y O O P O O O O O P O O O P O O Y Y O Y P O", "tags": "111000111001100110111010000111100000001000100111101011110011111010111000221111211121221112211211222122211221112111112111122122111212121122111112111111111111111111111111", "positions_angstrom": [[5.311, 9.37, 10.794], [9.63, 0.726, 10.77], [0.6, 6.32, 11.03], [5.177, 0.056, 6.912], [10.236, 8.836, 7.297], [8.065, 0.122, 8.611], [2.206, 3.696, 13.963], [1.508, 10.128, 10.172], [5.382, 1.851, 14.03], [1.141, 4.42, 7.691], [4.697, 5.555, 5.731], [0.896, 4.147, 13.114], [6.691, 2.105, 13.132], [2.021, 5.082, 5.326], [1.091, 3.98, 6.125], [0.822, 7.812, 11.604], [4.58, 7.938, 10.756], [6.965, 6.523, 6.874], [9.103, 10.054, 9.756], [4.859, 5.339, 9.422], [1.074, 6.258, 9.482], [5.476, 10.496, 8.475], [7.944, 6.863, 9.207], [4.266, 1.364, 6.512], [8.49, 2.088, 6.882], [3.159, 6.142, 5.857], [2.283, 10.496, 5.541], [5.185, 0.326, 10.021], [1.292, 5.098, 11.84], [1.237, 2.216, 10.232], [5.05, 6.946, 9.529], [9.384, 10.019, 6.502], [2.674, 8.983, 6.055], [4.204, 9.258, 6.632], [2.622, 1.268, 6.525], [8.585, 3.684, 6.538], [8.774, 4.814, 7.718], [2.877, 6.382, 7.444], [2.182, 0.995, 9.694], [6.706, 0.15, 6.305], [2.934, 7.616, 5.173], [1.292, 8.655, 6.886], [9.095, 3.217, 10.509], [8.154, 0.487, 7.033], [1.854, 2.555, 5.946], [8.514, 8.904, 10.746], [3.307, 4.856, 9.428], [4.123, 1.082, 13.375], [5.668, 4.855, 10.854], [9.471, 7.399, 7.105], [3.205, 3.36, 15.217], [7.084, 4.106, 5.947], [7.176, 6.939, 11.722], [10.27, 2.248, 10.953], [6.27, 1.381, 10.456], [4.713, 6.995, 12.12], [10.009, 3.853, 5.692], [5.543, 4.683, 8.095], [3.033, 8.157, 10.514], [9.497, 6.251, 11.129], [8.349, 7.3, 10.697], [4.688, 3.242, 14.578], [1.862, 8.994, 11.249], [2.164, 1.002, 8.084], [5.967, 5.989, 12.108], [2.068, 5.464, 8.507], [0.098, 2.768, 12.539], [3.711, 1.018, 10.201], [2.786, 1.867, 15.815], [8.352, 6.4, 7.737], [6.032, 5.204, 6.621], [10.206, 9.215, 8.878], [9.458, 2.811, 22.805], [1.953, 9.671, 22.186], [10.085, 1.395, 20.924], [5.893, 1.044, 15.343], [2.193, 6.418, 18.629], [9.94, 5.306, 17.116], [3.395, 8.072, 22.635], [7.657, 6.449, 18.775], [7.65, 4.091, 20.835], [3.576, 8.119, 18.971], [10.037, 8.155, 24.45], [6.01, 3.101, 21.678], [1.983, 1.076, 24.111], [3.164, 1.035, 22.448], [2.526, 0.22, 14.201], [5.113, 5.069, 21.678], [6.341, -0.034, 16.86], [4.212, 2.853, 22.601], [8.77, 0.892, 22.6], [0.738, -0.366, 20.259], [10.515, 7.958, 19.966], [6.894, 4.227, 23.346], [5.979, 9.653, 21.486], [4.882, 6.163, 18.76], [9.849, 6.505, 22.564], [7.296, 7.218, 24.376], [6.02, 6.091, 23.425], [3.264, 2.533, 18.553], [9.964, 9.646, 22.31], [1.588, 3.027, 22.312], [2.064, 8.123, 24.265], [7.47, 1.491, 21.125], [8.566, 0.122, 16.051], [0.71, 6.398, 24.025], [1.807, 6.287, 22.326], [2.221, 1.167, 20.708], [6.476, 5.599, 20.137], [5.044, 1.185, 20.997], [1.976, 4.502, 24.334], [5.019, 1.719, 19.107], [6.91, 1.317, 18.323], [1.848, 7.348, 15.654], [8.692, 1.553, 19.372], [6.863, 8.927, 18.107], [8.803, 4.715, 22.566], [0.675, 0.857, 14.414], [1.116, 2.921, 20.256], [9.404, 8.665, 14.522], [8.559, 8.303, 19.077], [3.107, 4.648, 22.626], [0.595, 2.86, 24.006], [2.884, 7.581, 20.751], [8.466, 8.014, 22.971], [9.979, 0.894, 24.293], [2.373, 0.878, 17.576], [10.445, 4.625, 20.841], [3.193, 4.416, 16.456], [7.463, 9.808, 22.969], [1.098, 6.282, 20.376], [10.0, 4.685, 24.346], [4.46, 0.354, 17.688], [5.48, 7.863, 22.188], [7.479, 6.331, 21.91], [4.91, 9.19, 19.883], [4.025, 6.238, 23.686], [4.391, 9.996, 22.873], [10.484, 2.922, 16.382], [9.344, -0.294, 19.142], [3.298, 4.749, 18.405], [5.514, 3.598, 19.637], [7.696, 8.64, 20.811], [0.771, 9.744, 23.899], [1.114, 4.002, 18.395], [9.093, 8.211, 16.894], [7.106, 3.013, 11.29], [2.602, 4.486, 20.455], [3.643, 8.847, 14.546], [7.101, 4.963, 14.872], [5.99, 5.106, 15.908], [10.405, 4.936, 14.069], [2.174, 9.617, 18.871], [9.275, 3.277, 18.524], [7.029, 8.835, 15.571], [8.58, 9.098, 15.693], [6.426, 5.074, 13.369], [7.929, 6.248, 15.094], [4.007, 8.008, 16.868], [10.311, 3.904, 17.522], [0.754, 1.336, 18.729], [2.144, 9.766, 12.58], [9.464, 1.925, 14.719], [6.439, 6.999, 16.92], [7.897, 3.701, 14.915], [10.218, 6.621, 15.336], [2.926, 8.392, 15.792], [2.222, 9.766, 16.218]]}, "notes_on_the_results": {"known_limit": "The melt's height was fixed by an assumed volume for each oxide, mostly near its crystal's, so the added thickness largely repeats that input, and says little about which volumes suit a glass. Also, the blank's own HfO₂ opens about two Si–O–Si bridges a cell, and leaves about four more oxygens on one Si, so a gain in bridges against the blank needn't mean that a layer makes any. "}, "run_times": ["melt and quench of 2 cells with the learned potential PET-MAD, 64 runs (168 atoms): 2,067 to 4,628 s each on 4 vCPUs (AMD EPYC, Intel Xeon).", "r²SCAN relaxation, 128 runs (168 atoms): 126 to 1,154 s each on 16 vCPUs (AMD EPYC, Intel Xeon).", "HSE06 single point, 4 runs (168 atoms): 426 to 1,003 s each on 16 vCPUs (AMD EPYC, Intel Xeon)."]}